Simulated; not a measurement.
{"formula": "YNiCu", "space_group": "P-6m2", "property": "optical response and colour of a metal", "method": {"name": "r²SCAN", "program": "dft", "known_error": "In our tests on 21 metals, its reflectance near 633 nm missed the measured one by 4 percentage points in the median, but by 19 to 28 in copper, TiN and AuAl₂, and in an earlier test by 38 in VN."}, "notes": ["The spectrum is that of independent particles, without local fields or spin–orbit coupling. The free electrons' damping isn't calculated, but taken as 0.1 eV. The transitions between bands are smeared by 0.1 eV, and their lifetimes, which would smooth peaks and dips, are left out.", "A reflectance is a flat surface's at normal incidence, and the colour is that of its mirror reflection in daylight. They and ε are means over polarisations. The film is free-standing and has that mean ε, and the sunlight is AM1.5G. The sphere is far smaller than the wavelength, and a value for a range is a mean over photon energy. The dip is the lowest clear local minimum from 390 to 750 nm, and its place is only rough.", "r²SCAN puts the filled d bands of Cu too high, so any transitions from them begin too low, in a true metal by some tenths of an eV.", "The lowest plasmon is taken as the first energy at which ε₁ rises through zero with an ε₂ under 2, or under 5 if that zero is sharp. The strongest peak of energy loss can lie far higher. Over 8 eV ε₁ often grazes zero, so the plasmon can be many eV wide, and another zero could have counted. Its energy hasn't been tested against measurement."], "values": {"unscreened_plasma_energy_of_free_electrons_eV": 4.66, "least_unscreened_plasma_energy_over_polarisations_eV": 4.04, "polarisation_of_plasmon_and_onset": "across c", "lowest_plasmon_eV": 12.49, "interband_onset_eV": null, "reflectance_percent": {"450 nm": 59, "550 nm": 54, "633 nm": 59, "650 nm": 59}, "permittivity_at_633_nm": {"ε1": -5.2, "ε2": 21}, "dip_in_reflectance": {"wavelength_nm": 540, "reflectance_percent": 54}, "interband_ε2": {"0.5 eV": 44, "0.75 eV": 52, "1 eV": 29, "1.25 eV": 28, "1.5 eV": 26, "2 eV": 20, "3 eV": 12, "5 eV": 4.8}, "plasmonic_quality_−ε1/ε2_at_633_nm": 0.25, "colour_CIELAB": {"L*": 80, "a*": 4, "b*": -2, "C*": 4}, "sunlight_absorbed_by_an_opaque_piece_percent": 38, "daylight_through_a_10_nm_film_percent": 24, "width_of_hyperbolic_range_eV": 0.0, "absorption_of_a_small_sphere_in_water_um2_per_um3": {"400 to 700 nm": 16, "700 to 1350 nm": 5.3}, "mean_interband_ε2_from_800_to_2500_nm": 36}, "structure": {"cell": {"a": 4.078, "c": 3.661}, "sites": [["Y", "1a", 0, 0, 0], ["Ni", "1d", "1/3", "2/3", 0.5], ["Cu", "1f", "2/3", "1/3", 0.5]], "relaxed_in": "r²SCAN", "starting_structure": "a calculated one from the Alexandria database"}, "ground_state": {"method": "r²SCAN", "program": "dft", "energy_above_hull_meV_per_atom": 38, "magnetic_order": "none"}, "notes_on_the_results": {"notes": ["The free electrons' plasma energy is 4.66 eV (4.9 across c and 4.0 along c). The plasmon is given for light polarised across c, where the crystal conducts best. That polarisation's ε₁ first rises through zero at 1.25 eV, but with an ε₂ of 29 that is too damped to count as a plasmon. The lowest zero that is sharp, or has little loss, is the plasmon at 12.49 eV.", "Up to 8 eV, the mean ε₂ of the transitions between bands has a local peak of 52 at 0.7 eV. For light polarised across c, the ε₂ of the transitions between bands is already over 1 at 0.3 eV, the lowest energy that is looked at, so no onset is given. A clear window, in which it stays under 1 just above the plasmon, is looked for only where the plasmon lies under 5 eV.", "At 633 nm, depending on the polarisation, it reflects 62% across c and 55% along c, a contrast of 7 points.", "The absorption of a small sphere of it in water has no strong, clear peak between 0.5 and 5 eV, but rises to 104 μm² per μm³ by 5 eV. The sphere's plasmon needs ε₁ near −3.5 and a small ε₂.", "From 2.25 eV to 2.44 eV, ε₁ is negative for one polarisation and positive for another, and that is the widest of several such stretches. But to count as hyperbolic it has to be larger in size than ε₂ in both, and no such range is 0.05 eV wide. Within that stretch it comes nearest at 2.32 eV, where ε is −4.9 + 18i across c and 1.3 + 14i along c.", "The remaining notes are on the crystal's structure and ground state.", "Another structure of this formula, one from Alexandria in space group Pmma, lies 14 meV per atom below the crystal."]}, "run_times": {"this_property": ["r²SCAN single point with independent-particle optics (3 atoms, 1,452 k-points, 53 bands, k·p interpolation between the k-points): 64 s on 4 vCPUs (Intel Xeon)."]}}